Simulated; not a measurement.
{"formula": "C11H6ClN4O3Re", "space_group": "P-1", "property": "electric field gradients and quadrupole couplings", "method": {"name": "r²SCAN+rVV10", "program": "dft", "known_error": "In our tests on 74 crystals, 83 quadrupole couplings of various elements lay typically 10% from the measured ones, and within 25% four times in five, though small ones can be far off."}, "notes": ["The gradients are for atoms at rest. Vzz is the tensor's principal value of largest size. A coupling is the size of eQVzz/h, for the isotope's tabulated quadrupole moment Q (Stone, IAEA, INDC(NDS)-0833, 2021). A site's number counts its element's sites in the structure's order. The gradients are calculated with harder PAW data than usual, which can change the gradients at elements other than Re by about a tenth.", "Spin–orbit coupling is left out, which can move the gradients at and beside Re. In our tests it moved some heavy elements' by next to nothing, and Bi's in Bi₂Se₃ by over half.", "Our tests had no ²H, and no ¹⁴N in a molecule. Where water or a CH₃, NH₃ or NH₄ group turns, a measured coupling is an average, and can be far smaller."], "caution": "Some of these results are doubtful; see the notes after them.", "structure": {"cell": {"a": 6.456, "b": 6.5, "c": 14.997, "alpha": 101.08, "beta": 93.79, "gamma": 101.24}, "sites": [["Re", "2i", 0.1708, 0.226, 0.3296], ["C", "2i", 0.0234, 0.7552, 0.9508], ["C", "2i", 0.0484, 0.9355, 0.6156], ["C", "2i", 0.084, 0.2755, 0.1361], ["C", "2i", 0.0908, 0.4798, 0.3894], ["C", "2i", 0.2225, 0.8976, 0.8166], ["C", "2i", 0.2947, 0.4032, 0.7832], ["C", "2i", 0.3043, 0.3855, 0.1623], ["C", "2i", 0.3246, 0.9268, 0.9037], ["C", "2i", 0.3764, 0.2456, 0.4317], ["C", "2i", 0.4191, 0.4952, 0.7232], ["C", "2i", 0.4316, 0.4826, 0.1043], ["O", "2i", 0.0342, 0.6303, 0.4246], ["O", "2i", 0.1902, 0.0289, 0.587], ["O", "2i", 0.5055, 0.2622, 0.4908], ["N", "2i", 0.0181, 0.7983, 0.7966], ["N", "2i", 0.2257, 0.8563, 0.9711], ["N", "2i", 0.3678, 0.4157, 0.87], ["N", "2i", 0.3817, 0.3948, 0.2494], ["H", "2i", 0.0571, 0.2994, -0.0061], ["H", "2i", 0.1313, 0.3191, 0.7609], ["H", "2i", 0.306, 0.9556, 0.7631], ["H", "2i", 0.3589, 0.4814, 0.6527], ["H", "2i", 0.3673, 0.4762, 0.0349], ["H", "2i", 0.4899, 1.0101, 0.9189], ["Cl", "2i", 0.2671, 0.897, 0.2417]], "relaxed_in": "r²SCAN+rVV10", "starting_structure": "a measured one from the Crystallography Open Database"}, "values": {"sites": {"Re": {"Vzz_1e21_V_per_m2": 14.3, "asymmetry": 0.22, "Vzz_axis": "towards a neighbouring C", "isotope": "187Re", "quadrupole_coupling_size_MHz": 670, "highest_NQR_line_MHz": 199}, "C1": {"Vzz_1e21_V_per_m2": 3.74, "asymmetry": 0.37}, "C2": {"Vzz_1e21_V_per_m2": -7.49, "asymmetry": 0.03}, "C3": {"Vzz_1e21_V_per_m2": 2.63, "asymmetry": 0.95}, "C4": {"Vzz_1e21_V_per_m2": -7.17, "asymmetry": 0.04}, "C5": {"Vzz_1e21_V_per_m2": 3.73, "asymmetry": 0.82}, "C6": {"Vzz_1e21_V_per_m2": 3.99, "asymmetry": 0.53}, "C7": {"Vzz_1e21_V_per_m2": 2.7, "asymmetry": 0.92}, "C8": {"Vzz_1e21_V_per_m2": 4.2, "asymmetry": 0.55}, "C9": {"Vzz_1e21_V_per_m2": -7.56, "asymmetry": 0.04}, "C10": {"Vzz_1e21_V_per_m2": 3.69, "asymmetry": 0.81}, "C11": {"Vzz_1e21_V_per_m2": 3.85, "asymmetry": 0.4}, "O1": {"Vzz_1e21_V_per_m2": -0.62, "asymmetry": 0.23, "isotope": "17O", "quadrupole_coupling_size_MHz": 0.383, "highest_NQR_line_MHz": 0.114}, "O2": {"Vzz_1e21_V_per_m2": -0.7, "asymmetry": 0.71, "isotope": "17O", "quadrupole_coupling_size_MHz": 0.434, "highest_NQR_line_MHz": 0.12}, "O3": {"Vzz_1e21_V_per_m2": 0.97, "asymmetry": 0.67, "isotope": "17O", "quadrupole_coupling_size_MHz": 0.597, "highest_NQR_line_MHz": 0.167}, "N1": {"Vzz_1e21_V_per_m2": -6.11, "asymmetry": 0.28, "isotope": "14N", "quadrupole_coupling_size_MHz": 3.02, "highest_NQR_line_MHz": 2.48}, "N2": {"Vzz_1e21_V_per_m2": -10.5, "asymmetry": 0.45, "isotope": "14N", "quadrupole_coupling_size_MHz": 5.17, "highest_NQR_line_MHz": 4.46}, "N3": {"Vzz_1e21_V_per_m2": -10.1, "asymmetry": 0.45, "isotope": "14N", "quadrupole_coupling_size_MHz": 5.0, "highest_NQR_line_MHz": 4.31}, "N4": {"Vzz_1e21_V_per_m2": -6.1, "asymmetry": 0.28, "isotope": "14N", "quadrupole_coupling_size_MHz": 3.01, "highest_NQR_line_MHz": 2.47}, "H1": {"Vzz_1e21_V_per_m2": 2.61, "asymmetry": 0.08, "isotope": "2H", "quadrupole_coupling_size_MHz": 0.18, "highest_NQR_line_MHz": 0.139}, "H2": {"Vzz_1e21_V_per_m2": 2.53, "asymmetry": 0.06, "isotope": "2H", "quadrupole_coupling_size_MHz": 0.175, "highest_NQR_line_MHz": 0.134}, "H3": {"Vzz_1e21_V_per_m2": 2.63, "asymmetry": 0.06, "isotope": "2H", "quadrupole_coupling_size_MHz": 0.182, "highest_NQR_line_MHz": 0.139}, "H4": {"Vzz_1e21_V_per_m2": 2.68, "asymmetry": 0.08, "isotope": "2H", "quadrupole_coupling_size_MHz": 0.185, "highest_NQR_line_MHz": 0.143}, "H5": {"Vzz_1e21_V_per_m2": 2.61, "asymmetry": 0.12, "isotope": "2H", "quadrupole_coupling_size_MHz": 0.18, "highest_NQR_line_MHz": 0.14}, "H6": {"Vzz_1e21_V_per_m2": 2.49, "asymmetry": 0.07, "isotope": "2H", "quadrupole_coupling_size_MHz": 0.172, "highest_NQR_line_MHz": 0.132}, "Cl": {"Vzz_1e21_V_per_m2": 13.5, "asymmetry": 0.15, "isotope": "35Cl", "quadrupole_coupling_size_MHz": 26.7, "highest_NQR_line_MHz": 13.4}}}, "ground_state": {"method": "r²SCAN+rVV10", "program": "dft", "energy_above_hull_meV_per_atom": 254, "magnetic_order": "none"}, "notes_on_the_results": {"notes": ["By Löwdin's projections, Re's d orbitals hold 5.85 electrons, and dxy + dx²−y² − (dxz + dyz)/2 − dz² is +0.01, with z along the axis of Vzz. These counts move charge from anions to cations, so they compare only between sites with like neighbours, and to about 0.03 electron. A positive imbalance makes Vzz more positive, but uneven p orbitals, which aren't counted, often outweigh it.", "Where the asymmetry is near 1, Vzz's sign and axis say little.", "The remaining notes are on the crystal's structure and ground state.", "In our tests on crystals of molecules, so narrow a gap in r²SCAN+rVV10 was typically 25 to 40% narrower than HSE06's."]}, "run_times": {"this_property": ["r²SCAN+rVV10 single point with electric field gradients (52 atoms, 72 k-points, 800 eV cutoff): 2.0 min on 16 vCPUs (Intel Xeon).", "r²SCAN+rVV10 single point (52 atoms, 72 k-points): 35 s on 16 vCPUs (AMD EPYC).", "Together these used 42 vCPU-minutes."]}}